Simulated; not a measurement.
{"formula": "NaGdP4O12", "space_group": "P2_1/c", "property": "magnetic ground state among collinear orders", "method": {"name": "r²SCAN", "program": "dft", "known_error": "On compounds whose moments are Gd's in our tests, it told rightly whether a magnet has a net moment or is an antiferromagnet in 74 of 88, and gave a net moment to 14 of the 68 antiferromagnets. Its competing phases and elements may have used any of our builds. Put on one zero, their energies agreed within 0.13 meV per atom in nine of ten, but about one magnetic run in fifty ended in another state."}, "notes": ["The moments are spins alone, and a site's is that within a sphere whose radius is about 0.4 of its atom's shortest bond.", "The gap in r²SCAN is typically 20 to 30% too narrow, by our tests."], "caution": "Some of these results are doubtful; see the notes after them.", "values": {"magnetic_order": "ferromagnetic", "kind_of_order_is_decided_in_this_method": false, "net_moment_μB_per_formula_unit": 7.0, "magnetisation_T": 0.35, "site_moments_μB": {"Gd": 6.89}}, "structure": {"cell": {"a": 7.184, "b": 13.064, "c": 12.1, "beta": 125.83}, "sites": [["Na", "4e", 0.0631, 0.222, 0.0634], ["Gd", "4e", 0.4628, 0.2183, 0.9764], ["P", "4e", 0.0057, 0.602, 0.257], ["P", "4e", 0.1142, 0.615, 0.7361], ["P", "4e", 0.3428, 0.6287, 0.196], ["P", "4e", 0.4293, 0.0905, 0.6993], ["O", "4e", 0.0746, 0.513, 0.7903], ["O", "4e", 0.095, 0.626, 0.1665], ["O", "4e", 0.0954, 0.1475, 0.8979], ["O", "4e", 0.1916, 0.6089, 0.4063], ["O", "4e", 0.203, 0.1663, 0.295], ["O", "4e", 0.2185, 0.6892, 0.8505], ["O", "4e", 0.2969, 0.5805, 0.7083], ["O", "4e", 0.3261, 0.7116, 0.106], ["O", "4e", 0.3437, 0.1623, 0.5831], ["O", "4e", 0.3506, 0.5219, 0.1343], ["O", "4e", 0.3609, 0.1103, 0.7922], ["O", "4e", 0.4757, 0.1328, 0.1547]], "relaxed_in": "r²SCAN", "starting_structure": "a calculated one from the Materials Project"}, "ground_state": {"method": "r²SCAN", "program": "dft", "energy_above_hull_meV_per_atom": 0}, "notes_on_the_results": {"notes": ["The lowest orders that were compared lie within 1 meV per magnetic atom of each other, so in this method the crystal would order only below about 10 K, if at all, unless other pairs of spins couple more strongly.", "The magnetic order is undecided, since the lowest states are too close to rank with confidence. One of them has opposed spins and no net moment, and the values are for another.", "This is the lowest state found from 17 collinear starts. With the full k-points, and relaxed only where that promised a gain, the best other state, in which the share of Gd–Gd pairs that are opposed is all at 5.73 Å, all at 6.11 Å and all at 6.17 Å, lies within 0.1 meV per Gd of it."]}}